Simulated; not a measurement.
{"formula": "IrNb3(PO4)6", "space_group": "R3", "property": "relaxed structure and formation energy", "method": {"name": "r²SCAN", "program": "dft", "known_error": "On oxides and halides in our tests, it missed measured formation enthalpies by 0.07 eV per atom and volumes by 1% on average. Its competing phases and elements may have used any of our builds. Put on one zero, their energies agreed within 0.13 meV per atom in nine of ten, but about one magnetic run in fifty ended in another state."}, "notes": ["A learned potential took the relaxation's first steps, and DFT finished it. No distortion of lower symmetry was looked for, except any that an order of spins or orbitals brings, so the crystal may be unstable against one.", "The values with spin–orbit coupling rest on a further run, with no atom moved. All the others leave it out.", "The hull is built from a list of measured and predicted phases of these elements, in the same method. Most of those were relaxed by a learned potential and then loosely by DFT, which in a few left the potential's cell as it was.", "In our tests the cohesive energies of 22 transition metals missed by 0.4 eV per atom on average, and a compound carries its elements' errors in proportion.", "A label such as Nb1 counts that element's sites, in the structure's order.", "The formation energy is relative to fcc Ir, bcc Nb, black P (measured enthalpies usually start from red P or else from white P, which lies higher) and O₂ molecules.", "Our list of phases has no other structure of this formula, so none was compared.", "In our tests on compounds of Rh, Ir, Pd, Pt or Au with oxygen or a halogen, the gap in r²SCAN was typically 30 to 50% narrower than HSE06's, which may itself be too wide.", "With spin–orbit coupling a gap in r²SCAN is usually too narrow, so it needn't be nearer the real one than the gap without."], "values": {"formation_energy_eV_per_atom": -2.428, "energy_above_hull_meV_per_atom": 0, "cohesive_energy_eV_per_atom": 5.81, "band_gap_eV": 1.31, "gap_is_direct": true, "least_direct_gap_eV": 1.31, "density_g_per_cm3": 3.64, "volume_Å3_per_atom": 13.97, "magnetic_order": "none", "formation_energy_with_spin_orbit_eV_per_atom": -2.431, "band_gap_with_spin_orbit_eV": 0.91, "least_direct_gap_with_spin_orbit_eV": 0.91, "dimensions_of_bonding": 3, "is_polar": true, "nearest_neighbours_Å": {"P–O": 1.49, "Nb–O": 1.94, "Ir–O": 2.02}, "neighbours": {"Ir": "6 O (3 at 2.02 and 3 at 2.03 Å) [IrO₆ octahedron]", "Nb1, Nb2 and Nb3": "6 O at 1.94 to 1.99 Å [NbO₆ octahedron, angles 87 to 94°]", "P1 and P2": "4 O at 1.49 to 1.55 Å", "O1, O2, O3, O5, O6 and O7": "1 P at 1.54 to 1.55 Å and 1 Nb at 1.94 to 1.99 Å (P–O–Nb 150 to 160°)", "O4 and O8": "1 P at 1.49 to 1.50 Å and 1 Ir at 2.02 to 2.03 Å (P–O–Ir 140 to 142°)"}, "lowest_mixture_of_other_formulas": [{"formula": "Nb5O2(PO4)7", "space_group": "C2/c", "share_of_atoms": 0.741, "formation_energy_eV_per_atom": -2.613}, {"formula": "IrP3O9", "space_group": "P-1", "share_of_atoms": 0.229, "formation_energy_eV_per_atom": -1.942, "structure_is_from": "the Materials Project"}, {"formula": "IrO2", "space_group": "P4_2/mnm", "share_of_atoms": 0.026, "formation_energy_eV_per_atom": -0.949, "structure_is_from": "the Materials Project"}, {"formula": "Ir", "share_of_atoms": 0.003}], "energy_above_that_mixture_meV_per_atom": -21}, "structure": {"cell": {"a": 8.592, "c": 22.291}, "sites": [["Ir", "3a", 0, 0, 0.002], ["Nb", "3a", 0, 0, 0.2171], ["Nb", "3a", 0, 0, 0.4991], ["Nb", "3a", 0, 0, 0.7138], ["P", "9b", 0.0053, 0.2808, 0.105], ["P", "9b", 0.0067, 0.7179, 0.6079], ["O", "9b", 0.0067, 0.8188, 0.5508], ["O", "9b", 0.0041, 0.8153, 0.2664], ["O", "9b", 0.0565, 0.2152, 0.7605], ["O", "9b", 0.0719, 0.2209, 0.0525], ["O", "9b", 0.1471, 0.4786, 0.1167], ["O", "9b", 0.1587, 0.4743, 0.8297], ["O", "9b", 0.1764, 0.7146, 0.3278], ["O", "9b", 0.188, 0.7354, 0.614]], "relaxed_in": "r²SCAN", "before_relaxation": {"source": "a guess, made by putting other elements into another crystal's structure, and relaxing or resizing it with learned potentials", "space_group": "R3", "cell": {"a": 8.625, "c": 22.216}, "sites": [["Ir", "3a", 0, 0, 0], ["Nb", "3a", 0, 0, 0.2174], ["Nb", "3a", 0, 0, 0.4983], ["Nb", "3a", 0, 0, 0.7148], ["P", "9b", 0.0038, 0.2805, 0.1053], ["P", "9b", 0.0054, 0.7184, 0.6074], ["O", "9b", 0.0076, 0.8204, 0.5504], ["O", "9b", 0.0123, 0.8202, 0.2664], ["O", "9b", 0.0504, 0.2107, 0.7624], ["O", "9b", 0.0613, 0.2167, 0.0516], ["O", "9b", 0.1499, 0.4764, 0.1163], ["O", "9b", 0.1599, 0.4738, 0.8298], ["O", "9b", 0.1737, 0.7092, 0.3283], ["O", "9b", 0.1822, 0.7267, 0.6121]]}}, "notes_on_the_results": {"notes": ["Through its 6 O, Ir shares corners with 6 P. Through its 6 O, each Nb shares corners with 6 P. Through its 4 O, each P shares corners with 1 Ir and 3 Nb.", "The relaxed crystal is itself among the listed phases, one built by analogy with a form of CoNb₃P₆O₂₄.", "No moments survive from a start with parallel spins.", "Holding a net 2 μB per Ir in place of 0 costs 1.9 eV with no atom moved, so that wasn't relaxed. Holding a net 4 μB per Ir in place of 0 costs 3.9 eV with no atom moved, so that wasn't relaxed.", "The band gap is direct, at the zone-boundary point k = (0, 0, 1.5). Here k is in the reciprocal axes of the conventional cell."]}, "run_times": {"relaxation_and_ground_state": ["The learned potential PET-MAD, first guess at the structure, which DFT may not use (34 atoms): 12 s on 4 vCPUs (Intel Xeon).", "r²SCAN single point, 2 runs (34 atoms): 13 s (25 k-points, spin-polarised) and 23 s (98 k-points) on 16 vCPUs (AMD EPYC).", "r²SCAN single point (34 atoms, 16 k-points): 17 s on 4 vCPUs (AMD EPYC).", "r²SCAN relaxation (34 atoms, 25 k-points, 6 steps): 13 s on 16 vCPUs (AMD EPYC).", "r²SCAN single point with band energies, 3 runs (34 atoms, 25 k-points): from 9 s (bands at 7 k-points) to 27 s (bands at 50 k-points) on 16 vCPUs (AMD EPYC), summing to 60 s.", "r²SCAN+SOC single point with band energies, 2 runs (34 atoms, 16 k-points): 26 s (bands at 9 k-points) and 40 s (with a search for the band edges over many further k-points) on 16 vCPUs (AMD EPYC).", "r²SCAN single point (34 atoms, 98 k-points, spin-polarised): 49 s on 16 vCPUs (AMD EPYC).", "r²SCAN single point (34 atoms, 98 k-points, spin-polarised): 32 s on 16 vCPUs (AMD EPYC).", "Together these used 70 vCPU-minutes."]}}